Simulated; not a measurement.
{"material": "MoSe₂ on WSe₂, parallel", "series": ["One layer on WSe₂, parallel, on a common lattice: the upper layer changes", "MoSe₂ on one layer, parallel, on a common lattice: the lower layer changes"], "method": "Plane-wave PAW DFT in VASP, with static nuclei and a dipole correction, for a free-standing stack. It's relaxed in r²SCAN+rVV10 at 380 eV and 12×12 k-points, and again in each of rev-vdW-DF2, optB86b-vdW and LDA, on that method's own lattice. The layers are strained to one lattice, at which their tensions cancel, so there is no moiré. HSE06-D3(BJ) gives single points on the r²SCAN+rVV10 structures, at 350 eV and 9×9 k-points. The RPA is a single point on PBEsol's orbitals at the r²SCAN+rVV10 structures, at 350 eV and 6×6 k-points in a cell 21 Å high, extrapolated from a response of up to 150 eV, without its long-wave term. Levels are generalised Kohn–Sham ones, on the mesh and the lines of symmetry, or for HSE06 on its mesh and at the main method's edges and valleys. Spin–orbit coupling is left out unless it's named, and starts with spin were tried in r²SCAN+rVV10. Each layer's type of structure is assumed, and it may never have been made in that form. The whole upper layer is shifted along the cell's long diagonal, and at each shift only its mean place in the plane is held. Each stacking keeps its symmetry, which in the hollows is threefold. Barriers and stresses are read from a Fourier series through those energies and slopes. Real bilayers switch by moving their walls, so the barrier gives no coercive field. The FFT grids are set by hand, so that compared runs share them, and VASP warns wherever one is under its accurate size.", "definitions": "In the eclipsed stacking the facing anions lie over each other, and the hollow ones are a third and two thirds of the cell's long diagonal from it. A stacking's letters are its planes' sites from the bottom, with capitals for the anions and a space between layers. Two layers are parallel if the sites run the same way from the first plane of each to its second. The binding energy is against the layers alone on the same lattice, per area of one interface, and a spacing is between the facing planes of atoms. The potential's step is the electrostatic potential in the vacuum above less that below, and so is positive where the dipole points up. An electron's vacuum level is that much higher below than above. The polarisation is the dipole per area, which is ε₀ times the step. The moved electrons are those that cross the middle of a gap as the layers are put together.", "known_errors": ["Against measurements, r²SCAN+rVV10's mean absolute error, as a share of their mean, is 16% for the steps of BN's and four dichalcogenides' parallel stacks of 2 to 6 layers (chiefly Wang et al., arXiv:2108.07659, and Cao et al., arXiv:2407.20303; 14 values, mostly too low; 18% in changes between like cases, with 13 of 16 the right way; mark met); 2.8% for a BN bilayer's steps up to 1.7 GPa (arXiv:2609.30491; 5 values, mostly too high; 13% in changes between like cases, with 10 of 10 the right way; mark met); 6% for the splittings at K between the layers of WSe₂ (2 values; 36% in changes between like cases, with 1 of 1 the right way; mark met); 7% for bilayers' shear modes (10 values, mostly too low; 29% in changes between like cases, with 4 of 4 the right way; mark met); 6% for their breathing modes (7 values, mostly too low; 48% in changes between like cases, with 5 of 5 the right way; mark met); 51% for a shear wall's width in WS₂ (Weston et al., arXiv:1911.12664, who don't define it; 1 value, too high; mark missed); 0.3% for hexagonal layers' lattice constants, against their bulk crystals' (11 values, mostly too high; 2.2% in changes between like cases, with 53 of 53 the right way; mark met); 1.6% for the distances between layers' middles, against their bulk crystals' (13 values, mostly too high; 3.4% in changes between like cases, with 67 of 67 the right way; mark met). The marks are our own, and were set beforehand.", "Barriers and binding energies weren't checked against measurements. In an early sample of these bilayers, the bridge's energy differs from the RPA's by 6% (40 cases, and 30% at worst) in r²SCAN+rVV10, and by 77% (40 cases, mostly above, and 124% at worst) in HSE06-D3(BJ). Neither the RPA nor HSE06-D3(BJ) has its own spacings, on which that energy depends steeply.", "The LDA has no long-range dispersion. Its binding energies in an early sample of bilayers differ from r²SCAN+rVV10's by 34% (144 cases, mostly below, and 50% at worst).", "In an early sample, Quantum ESPRESSO differs from VASP by 7% (47 cases, mostly below, and at worst −9.9 against +1.9 mV) in the step, and 11% (56 cases, mostly below, and 18% at worst) in the bridge's energy. Each such percentage is the sum of the differences' sizes over the sum of the values'. A later case can differ by more than the sample's worst.", "A Janus layer's own step differs between the codes through Quantum ESPRESSO's potentials, which were made for PBE. In one MoSSe layer its step is 11% under VASP's with PseudoDojo's and 5% over with SG15's, while harder potentials move VASP's by under 2%.", "Band edges and gaps weren't checked against measurements. These methods' gaps, HSE06's included, are usually under a free layer's quasiparticle gap."], "layers_from_the_bottom": [{"layer": "WSe₂", "structure": "trigonal prismatic (H)", "r²SCAN+rVV10": {"own_lattice_constant_A": 3.303, "strain_percent": -0.01, "size_of_its_own_step_V": 0.0}}, {"layer": "MoSe₂", "structure": "trigonal prismatic (H)", "r²SCAN+rVV10": {"own_lattice_constant_A": 3.302, "strain_percent": 0.01, "size_of_its_own_step_V": 0.0}}], "symmetry": "The two hollow stackings aren't related by symmetry, so they can differ in energy, and their dipoles needn't be opposite.", "lattice_constant_A": {"r²SCAN+rVV10": 3.303, "rev-vdW-DF2": 3.296, "optB86b-vdW": 3.294, "LDA": 3.248}, "binding_energy_in_the_lower_hollow_meV_per_A2": {"r²SCAN+rVV10": 21.28, "LDA": 12.9}, "stackings": {"first hollow": {"sites": "AbA BcB", "spacing_A": {"r²SCAN+rVV10": 3.266, "rev-vdW-DF2": 3.167, "optB86b-vdW": 3.18, "LDA": 3.053}, "potential's_step_mV": {"r²SCAN+rVV10": -82.8, "rev-vdW-DF2": -94.3, "optB86b-vdW": -91.2, "LDA": -113.5, "HSE06-D3(BJ)": -73.3}, "upward_force_left_on_the_upper_layer_eV_per_A_per_cell": {"HSE06-D3(BJ)": -0.159}, "electrons_moved_up_1e12_per_cm2": {"r²SCAN+rVV10": [2.48]}, "shear_mode_of_rigid_layers_per_cm": {"r²SCAN+rVV10": 15.3, "optB86b-vdW": 16.3, "LDA": 18.5}, "breathing_mode_of_rigid_layers_per_cm": {"r²SCAN+rVV10": 26.7, "rev-vdW-DF2": 27.6, "optB86b-vdW": 27.3, "LDA": 28.2}, "gap_eV": {"r²SCAN+rVV10": 1.332, "rev-vdW-DF2": 1.255, "rev-vdW-DF2 with spin–orbit coupling": 1.054, "optB86b-vdW": 1.278, "LDA": 1.202, "HSE06": 1.712}, "valence_and_conduction_edges_against_the_vacuum_above_eV": {"r²SCAN+rVV10": [-5.338, -4.006], "rev-vdW-DF2": [-5.337, -4.083], "rev-vdW-DF2 with spin–orbit coupling": [-5.185, -4.13], "optB86b-vdW": [-5.301, -4.023], "LDA": [-5.318, -4.116], "HSE06": [-5.525, -3.813]}, "their_places": {"r²SCAN+rVV10": ["Γ, with 56% and 44% on the layers from the bottom", "K, with 0% and 100% on the layers from the bottom"], "rev-vdW-DF2 with spin–orbit coupling": ["K, with 100% and 0% on the layers from the bottom", "0.56 of the way from Γ to K, with 44% and 56% on the layers from the bottom"], "HSE06": ["Γ, with 58% and 42% on the layers from the bottom", "K, with 0% and 100% on the layers from the bottom"]}}, "second hollow": {"sites": "AbA CaC", "energy_over_the_first_hollow_meV_per_cell": {"r²SCAN+rVV10": 1.05, "rev-vdW-DF2": 1.17, "optB86b-vdW": 1.1, "LDA": 1.74, "HSE06-D3(BJ)": 1.62, "RPA@PBEsol": 1.37}, "spacing_A": {"r²SCAN+rVV10": 3.271, "rev-vdW-DF2": 3.174, "optB86b-vdW": 3.186, "LDA": 3.063}, "potential's_step_mV": {"r²SCAN+rVV10": 12.6, "rev-vdW-DF2": 12.9, "optB86b-vdW": 11.0, "LDA": 22.8, "HSE06-D3(BJ)": 17.6}, "upward_force_left_on_the_upper_layer_eV_per_A_per_cell": {"HSE06-D3(BJ)": -0.158}, "electrons_moved_up_1e12_per_cm2": {"r²SCAN+rVV10": [-0.38]}, "shear_mode_of_rigid_layers_per_cm": {"r²SCAN+rVV10": 15.0, "optB86b-vdW": 16.0, "LDA": 18.0}, "breathing_mode_of_rigid_layers_per_cm": {"r²SCAN+rVV10": 26.7, "rev-vdW-DF2": 27.5, "optB86b-vdW": 27.1, "LDA": 27.9}, "gap_eV": {"r²SCAN+rVV10": 1.282, "rev-vdW-DF2": 1.212, "rev-vdW-DF2 with spin–orbit coupling": 0.976, "optB86b-vdW": 1.236, "LDA": 1.163, "HSE06": 1.657}, "valence_and_conduction_edges_against_the_vacuum_above_eV": {"r²SCAN+rVV10": [-5.282, -4.0], "rev-vdW-DF2": [-5.278, -4.066], "rev-vdW-DF2 with spin–orbit coupling": [-5.071, -4.095], "optB86b-vdW": [-5.244, -4.008], "LDA": [-5.25, -4.086], "HSE06": [-5.464, -3.807]}, "their_places": {"r²SCAN+rVV10": ["Γ, with 62% and 38% on the layers from the bottom", "K, with 0% and 100% on the layers from the bottom"], "rev-vdW-DF2 with spin–orbit coupling": ["K, with 99% and 1% on the layers from the bottom", "0.56 of the way from Γ to K, with 28% and 72% on the layers from the bottom"], "HSE06": ["K, with 99% and 1% on the layers from the bottom", "K, with 0% and 100% on the layers from the bottom"]}}, "bridge": {"sites": "midway between the hollows", "energy_over_the_first_hollow_meV_per_cell": {"r²SCAN+rVV10": 15.25, "LDA": 20.34, "HSE06-D3(BJ)": 30.8, "RPA@PBEsol": 14.72}, "spacing_A": {"r²SCAN+rVV10": 3.38, "LDA": 3.203}, "potential's_step_mV": {"r²SCAN+rVV10": -31.2, "LDA": -38.5, "HSE06-D3(BJ)": -24.0}, "upward_force_left_on_the_upper_layer_eV_per_A_per_cell": {"HSE06-D3(BJ)": -0.148}}, "eclipsed": {"sites": "AbA AbA", "energy_over_the_first_hollow_meV_per_cell": {"r²SCAN+rVV10": 70.81, "LDA": 72.48, "HSE06-D3(BJ)": 139.33}, "spacing_A": {"r²SCAN+rVV10": 3.877, "rev-vdW-DF2": 3.792, "optB86b-vdW": 3.797, "LDA": 3.808}, "potential's_step_mV": {"r²SCAN+rVV10": -16.5, "rev-vdW-DF2": -19.6, "optB86b-vdW": -19.1, "LDA": -17.7, "HSE06-D3(BJ)": -11.7}, "upward_force_left_on_the_upper_layer_eV_per_A_per_cell": {"HSE06-D3(BJ)": -0.118}}}, "sliding_between_the_hollows": {"change_in_the_step_from_the_first_to_the_second_mV": {"r²SCAN+rVV10": 95.5, "rev-vdW-DF2": 107.2, "optB86b-vdW": 102.2, "LDA": 136.3, "HSE06-D3(BJ)": 90.9}, "half_the_change_in_polarisation_pC_per_m": {"r²SCAN+rVV10": 0.423, "rev-vdW-DF2": 0.474, "optB86b-vdW": 0.452, "LDA": 0.603, "HSE06-D3(BJ)": 0.402}, "methods_agree_on_that_change's_sign": "yes", "methods_agree_on_the_lower_hollow": "yes", "barrier_from_the_lower_hollow_meV_per_cell": {"r²SCAN+rVV10": 15.25, "LDA": 20.34}, "barrier_from_the_lower_hollow_meV_per_A2": {"r²SCAN+rVV10": 1.614, "LDA": 2.226}, "barrier_from_the_higher_hollow_meV_per_cell": {"r²SCAN+rVV10": 14.2, "LDA": 18.6}, "largest_shear_stress_out_of_the_lower_hollow_MPa": {"r²SCAN+rVV10": 426.0, "LDA": 601.0}}, "r²SCAN+rVV10_along_the_long_diagonal": {"shift_from_the_eclipsed_stacking_A": [0.0, 0.953, 1.907, 2.384, 2.86, 3.337, 3.814, 4.767], "energy_meV_per_cell": [70.81, 44.62, 0.0, 8.64, 15.25, 9.29, 1.05, 44.77], "spacing_A": [3.877, 3.616, 3.266, 3.326, 3.38, 3.333, 3.271, 3.617], "potential's_step_mV": [-16.5, -31.4, -82.8, -63.5, -31.2, -2.4, 12.6, -15.5]}, "second_code": {"method": "rev-vdW-DF2 in Quantum ESPRESSO, with PseudoDojo's norm-conserving potentials at 90 Ry, on VASP's structures", "bridge's_energy_over_the_first_hollow_meV_per_cell": {"Quantum ESPRESSO": 14.58}, "first_hollow's_step_mV": {"VASP": -94.3, "Quantum ESPRESSO": -91.3}}, "r²SCAN+rVV10_structure_in_the_first_hollow": {"cell_A": [[2.8602, -1.6514, 0.0], [2.8602, 1.6514, 0.0], [0.0, 0.0, 24.0]], "fractional_positions": {"Se": "0.0000 0.0000 0.2933; 0.0000 0.0000 0.4322; 0.3333 0.3333 0.5683; 0.3333 0.3333 0.7067", "W": "0.3333 0.3333 0.3627", "Mo": "0.6667 0.6667 0.6375"}}, "run_times": ["rev-vdW-DF2 single point in Quantum ESPRESSO, 3 runs (6 atoms): 376 to 507 s each on 16 vCPUs (AMD EPYC, Intel Xeon)."]}